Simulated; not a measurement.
{"formula": "Y3Sc2Mg3", "space_group": "Immm", "property": "relaxed structure and formation energy", "method": {"name": "r²SCAN", "program": "dft", "known_error": "On alloys and other crystals with few anions or none in our tests, it missed measured formation enthalpies by 0.05 eV per atom and volumes by 1.5% on average. Its competing phases and elements may have used any of our builds. Put on one zero, their energies agreed within 0.13 meV per atom in nine of ten, but about one magnetic run in fifty ended in another state."}, "notes": ["A learned potential took the relaxation's first steps, and DFT finished it. No distortion of lower symmetry was looked for, except any that an order of spins or orbitals brings, so the crystal may be unstable against one.", "The hull is built from a list of measured and predicted phases of these elements, in the same method. Most of those were relaxed by a learned potential and then loosely by DFT, which in a few left the potential's cell as it was.", "In our tests the cohesive energies of 22 transition metals missed by 0.4 eV per atom on average, and a compound carries its elements' errors in proportion.", "The states at the Fermi level are averaged over about 0.1 eV.", "A label such as Y1 counts that element's sites, in the structure's order.", "The formation energy is relative to hcp Y (ferromagnetic in r²SCAN, unlike the real metal; the moments lower that metal by about 40 meV per Y atom), hcp Sc (ferromagnetic in r²SCAN, unlike the real metal; the moments lower that metal by about 40 meV per Sc atom) and hcp Mg.", "Our list of phases has no other structure of this formula, so none was compared."], "caution": "Some of these results are doubtful; see the notes after them.", "structure": {"cell": {"a": 3.698, "b": 5.369, "c": 21.814}, "sites": [["Y", "2a", 0, 0, 0], ["Y", "4j", 0.5, 0, 0.3715], ["Sc", "4i", 0, 0, 0.2371], ["Mg", "2c", 0.5, 0.5, 0], ["Mg", "4j", 0.5, 0, 0.1233]], "relaxed_in": "r²SCAN", "before_relaxation": {"source": "a calculated one from the Alexandria database", "space_group": "Immm", "cell": {"a": 3.658, "b": 5.351, "c": 21.852}, "sites": [["Y", "2a", 0, 0, 0], ["Y", "4j", 0.5, 0, 0.371], ["Sc", "4i", 0, 0, 0.2368], ["Mg", "2c", 0.5, 0.5, 0], ["Mg", "4j", 0.5, 0, 0.1223]]}}, "values": {"formation_energy_eV_per_atom": -0.048, "energy_above_hull_meV_per_atom": 36, "cohesive_energy_eV_per_atom": 3.24, "band_gap_eV": 0.0, "states_at_fermi_level_per_eV_per_atom": 1.13, "unenhanced_sommerfeld_coefficient_mJ_per_K2_per_mol_of_atoms": 2.67, "density_g_per_cm3": 3.29, "volume_Å3_per_atom": 27.07, "magnetic_order": "ferrimagnetic", "kind_of_order_is_decided_in_this_method": false, "net_moment_μB_per_formula_unit": 0.3, "dimensions_of_bonding": 3, "is_polar": false, "nearest_neighbours_Å": {"Sc–Mg": 3.1, "Y–Mg": 3.26}, "neighbours": {"Y1": "8 Mg at 3.26 Å and 2 Y at 3.70 Å", "Y2": "6 Mg (4 at 3.26 and 2 at 3.36 Å), 4 Sc (2 at 3.47 and 2 at 3.58 Å) and 2 Y at 3.70 Å", "Sc": "2 Mg at 3.10 Å, 6 Sc (4 at 3.31 and 2 at 3.70 Å) and 4 Y (2 at 3.47 and 2 at 3.58 Å)", "Mg1": "8 Y (4 at 3.26 and 4 at 3.36 Å) and 6 Mg (2 at 3.70 and 4 at 3.80 Å)", "Mg2": "2 Sc at 3.10 Å, 6 Y at 3.26 Å and 4 Mg (2 at 3.70 and 2 at 3.80 Å)"}, "lowest_mixture_of_other_formulas": [{"formula": "YMg", "space_group": "Pm-3m", "share_of_atoms": 0.75, "formation_energy_eV_per_atom": -0.112, "structure_is_from": "the Materials Project"}, {"formula": "Sc", "share_of_atoms": 0.25}], "energy_above_that_mixture_meV_per_atom": 36}, "notes_on_the_results": {"notes": ["The magnetic order is undecided, since the lowest states are too close to rank with confidence. DFT often gives a metal weak moments that the real one lacks, so this one's may not be real."]}, "run_times": {"relaxation_and_ground_state": ["The learned potential PET-MAD, first guess at the structure, which DFT may not use (8 atoms): 11 s on 4 vCPUs (AMD EPYC).", "r²SCAN single point, 8 runs (8 atoms): from 11 s (160 k-points, light settings) to 44 s (160 k-points, spin-polarised, light settings) on 4 vCPUs (AMD EPYC), summing to 3.7 min.", "r²SCAN single point, 13 runs (spin-polarised): from 20 s (16 atoms, 80 k-points, light settings) to 1.7 min (16 atoms, 240 k-points) on 16 vCPUs (AMD EPYC), summing to 9.2 min.", "r²SCAN relaxation, 3 runs (240 k-points, spin-polarised, 5 steps): from 30 s (8 atoms) to 2.7 min (16 atoms) on 16 vCPUs (AMD EPYC), summing to 5.5 min.", "r²SCAN single point with band energies (16 atoms, 240 k-points, bands at 154 k-points, spin-polarised): 97 s on 16 vCPUs (AMD EPYC).", "Together these used 4.6 vCPU-hours."]}}